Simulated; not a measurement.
{"what": "the Zr 3d XPS line, atom by atom", "series": ["the Zr 3d line in this stack, by the atom's bonds and depth, with typical atoms of the commonest and the most unlike bondings", "the core lines of amorphous ZrO₂ between electrodes, by the electrode", "the Zr 3d line of Zr in each bonding at an interface, from that of the amorphous ZrO₂ there, by the stack"], "stack": "amorphous ZrO₂ between Pt(111) electrodes", "model": "The clean cell has 210 atoms and an area of 101 Å², with sides of 10.0 and 10.0 Å. It repeats the electrode and the oxide with no vacuum, so it's a shorted capacitor with two interfaces, whose outer planes of metal are 19.4 Å apart. The electrode is 5 atomic planes of fcc Pt(111). It has r²SCAN's lattice. The oxide has its exact formula, with no further oxygen for the electrode. So thin a glass lies partly in layers along the electrodes. In r²SCAN this glass's bands lie about 0.5 eV higher in its middle than near its faces, which a charged defect feels. The learned potential PET-MAD melted the oxide and cooled it over 19 ps to its bulk's density, with springs that kept the electrode whole and the layers from mixing. r²SCAN took the lowest of 2 such stacks, tried 14 local disturbances on it (none of the last round lowered it by over 0.06 eV), and relaxed its atoms and period. It is one model, and a real interface has many structures. A barrier comes from a straight line through the oxide's inner potentials, extended towards the metal, though in a glass they can bend. ", "method": "XPS binding energies by ΔSCF in VASP 6.6.1, with plane waves to 420 eV and PAW potentials, in the meta-GGA r²SCAN, the meta-GGA LAK and the GGA PBEsol, each self-consistent. A binding energy is the total energy with one core electron taken from one atom, less the ground state's, with the atoms held. The valence electrons relax about the hole. The hole is spherical and has no spin, and the other core electrons are frozen, so there are no multiplets, spin–orbit splittings, satellites or widths. The structures were relaxed beforehand in our DFT code's r²SCAN. The runs have the one k-point (¼, ¼, 0), 0.2 eV of Gaussian smearing and no spin. The electron goes to the Fermi level, so the cell stays neutral. The hole's periodic images are removed by this study's own model of a Gaussian charge between grounded plates, with the oxide's calculated optical permittivity. The metal's electrons screen the hole, partly on its own atom, whose gain is counted in the bands within about 1 eV of the Fermi level. Holes are made only in the metal and within about 5.5 Å of it, since in so small a cell a further one and its images can pull the oxide's conduction band down to the Fermi level. The PAW files are O, Pt_sv_GW and Zr_sv. Where mixing didn't settle, a run went on by direct minimisation, and any error from FEXCP is that first try's.", "known_errors": "Against measurements, this study's HSE06 values (r²SCAN's at metals) were off on average by 0.32 eV (28.4%) in 55 shifts of atoms at interfaces or defects (with the right sign in 50 of the 51 of 0.3 eV or more), 0.33 eV (12.1%) in 16 shifts between layers (with the right sign in 16 of the 16 of 0.3 eV or more) and 0.42 eV (42% of a typical shift of 1 eV) in 38 lines counted from another element's or from a metal's Fermi level. Our marks are 25% with nine right signs in ten for each of the first two groups, and 0.5 eV for the third. By those, the first misses. Without GeO₂'s values, whose miss led us to change Ge's PAW file, the first group was 0.29 eV (26.6%) off, and the first misses. 49 more measured values have no calculated one. A measured peak's assignment to a bonding is itself often inferred, and some were measured on another shell, as Ga's and Ge's 3d. As a test of the frozen core, HSE06's shifts between gas molecules were set against all-electron ΔSCF in PySCF: Zr 3d was, in one shift, 0.09 eV (4%) too large. The oxide's binding energies include this model's interface dipole, and are probably too high: against 18 measurements, such stacks' barriers for electrons in our DFT code's HSE06 were 0.8 eV off on average (25%) with oxidised interfaces and 1.3 eV (42%) with stoichiometric ones, mostly too low. In r²SCAN, in two stacks on Ru, a 4 × 4 mesh of k-points lowered the metal's line by 0.12 to 0.13 eV, which can be most of a metal atom's shift, and six of the oxide's by up to 0.06 eV (6% of a shift of 1 eV). In four stacks, twice the area moved eight of the oxide's lines by −0.07 to +0.12 eV. It raised most those whose hole draws part of an electron into the oxide, as happens where the barrier is low. ", "conventions": "A shift is positive where the binding energy is higher, and counts from a layer's mean line in the clean stack: Zr 3d from that of the amorphous ZrO₂. A mean line is that of the layer's regular inner atoms, with their mean initial state and the mean screening of up to three of them. In the oxide they are those 3 to 5.5 Å from the metal, which screens them more than it would a thick film, and so unevenly that this zero is uncertain by a few tenths of an eV. A shift's initial-state part is that of the core's Kohn–Sham level in the ground state, and its final-state part is the rest, which comes from how the hole is screened. Each binding energy is calculated as a difference from the same line in a gas. A shift uses no measured value. Bader charges are our DFT code's, in r²SCAN, without the hole. Atoms keep their numbers in the clean stack. A depth counts from the plane that divides two layers, which an interface's own atoms can lie on either side of.", "mean_lines": [{"line": "Zr 3d", "layer": "amorphous ZrO₂", "inner_atoms": 10, "of_which_a_hole_counts_in_the_mean": 3, "shift_eV": "the zero", "Zr 3d binding energy from the Fermi level, less that of gaseous ZrF₄ from the vacuum, eV": {"r²SCAN": -9.74, "LAK": -9.58, "PBEsol": -9.68}, "standard_deviation_of_their_initial_state_shifts_in_PBEsol_eV": 0.25, "part of the line that is screening by the other layers, in the continuum model, eV": -0.26}], "atoms_with_a_hole": [{"atom": "Zr76", "place": "2.5 Å into the amorphous ZrO₂ from the electrode's outer plane at interface 1", "bonds_angstrom": {"O202": 2.043, "O141": 2.044, "O199": 2.079, "O103": 2.09, "O80": 2.148, "Pt67": 2.833, "Pt71": 3.412}, "bader_charge": 2.57, "Zr 3d shift, eV": {"r²SCAN": -0.49, "LAK": -0.51, "PBEsol": -0.46}, "parts_of_PBEsol's_shift_eV": {"initial_state": -0.11, "final_state": -0.35}, "Zr 3d binding energy from the Fermi level, less that of gaseous ZrF₄ from the vacuum, eV": {"r²SCAN": -10.23, "LAK": -10.09, "PBEsol": -10.13}, "its_gain_of_electrons_with_the_hole_in_r²SCAN": 0.18}, {"atom": "Zr186", "place": "2.5 Å into the amorphous ZrO₂ from the electrode's outer plane at interface 1", "bonds_angstrom": {"O107": 2.006, "O103": 2.035, "O109": 2.069, "O80": 2.246, "O142": 2.455, "Pt72": 2.666}, "bader_charge": 2.51, "Zr 3d shift, eV": {"r²SCAN": -0.13, "LAK": -0.19, "PBEsol": -0.08}, "parts_of_PBEsol's_shift_eV": {"initial_state": 0.32, "final_state": -0.4}, "Zr 3d binding energy from the Fermi level, less that of gaseous ZrF₄ from the vacuum, eV": {"r²SCAN": -9.87, "LAK": -9.77, "PBEsol": -9.76}, "its_gain_of_electrons_with_the_hole_in_r²SCAN": 0.18}, {"atom": "Zr183", "place": "2.9 Å into the amorphous ZrO₂ from the electrode's outer plane at interface 1", "bonds_angstrom": {"O158": 1.987, "O177": 2.033, "O79": 2.07, "O80": 2.118, "O85": 2.186, "O109": 2.432, "Pt69": 3.263}, "bader_charge": 2.6, "Zr 3d shift, eV": {"r²SCAN": -0.39, "LAK": -0.4, "PBEsol": -0.37}, "parts_of_PBEsol's_shift_eV": {"initial_state": -0.2, "final_state": -0.17}, "Zr 3d binding energy from the Fermi level, less that of gaseous ZrF₄ from the vacuum, eV": {"r²SCAN": -10.13, "LAK": -9.98, "PBEsol": -10.05}, "its_gain_of_electrons_with_the_hole_in_r²SCAN": 0.2}, {"atom": "Zr126", "place": "3.9 Å into the amorphous ZrO₂ from the electrode's outer plane at interface 1", "bonds_angstrom": {"O163": 2.0, "O177": 2.05, "O198": 2.126, "O155": 2.155, "O111": 2.221, "O109": 2.268}, "bader_charge": 2.67, "Zr 3d shift, eV": {"r²SCAN": 0.08, "LAK": 0.07, "PBEsol": 0.07}, "parts_of_PBEsol's_shift_eV": {"initial_state": 0.06, "final_state": 0.01}, "Zr 3d binding energy from the Fermi level, less that of gaseous ZrF₄ from the vacuum, eV": {"r²SCAN": -9.66, "LAK": -9.51, "PBEsol": -9.61}, "its_gain_of_electrons_with_the_hole_in_r²SCAN": 0.14}, {"atom": "Zr152", "place": "5.0 Å into the amorphous ZrO₂ from the electrode's outer plane at interface 2", "bonds_angstrom": {"O204": 2.059, "O95": 2.08, "O149": 2.095, "O134": 2.097, "O159": 2.106, "O200": 2.144}, "bader_charge": 2.65, "Zr 3d shift, eV": {"r²SCAN": -0.25, "LAK": -0.25, "PBEsol": -0.22}, "parts_of_PBEsol's_shift_eV": {"initial_state": -0.27, "final_state": 0.05}, "Zr 3d binding energy from the Fermi level, less that of gaseous ZrF₄ from the vacuum, eV": {"r²SCAN": -9.99, "LAK": -9.83, "PBEsol": -9.9}, "its_gain_of_electrons_with_the_hole_in_r²SCAN": 0.08}, {"atom": "Zr91", "place": "4.8 Å into the amorphous ZrO₂ from the electrode's outer plane at interface 2", "bonds_angstrom": {"O116": 2.063, "O88": 2.063, "O134": 2.165, "O94": 2.213, "O196": 2.23, "O96": 2.243, "O123": 2.405}, "bader_charge": 2.69, "Zr 3d shift, eV": {"r²SCAN": 0.11, "LAK": 0.11, "PBEsol": 0.11}, "parts_of_PBEsol's_shift_eV": {"initial_state": 0.18, "final_state": -0.07}, "Zr 3d binding energy from the Fermi level, less that of gaseous ZrF₄ from the vacuum, eV": {"r²SCAN": -9.63, "LAK": -9.47, "PBEsol": -9.57}, "its_gain_of_electrons_with_the_hole_in_r²SCAN": 0.17}, {"atom": "Zr168", "place": "2.8 Å into the amorphous ZrO₂ from the electrode's outer plane at interface 2", "bonds_angstrom": {"O95": 2.042, "O110": 2.114, "O127": 2.165, "O135": 2.169, "O143": 2.339, "O174": 2.451, "Pt10": 2.808}, "bader_charge": 2.54, "Zr 3d shift, eV": {"r²SCAN": -0.01, "LAK": -0.06, "PBEsol": 0.02}, "parts_of_PBEsol's_shift_eV": {"initial_state": 0.52, "final_state": -0.5}, "Zr 3d binding energy from the Fermi level, less that of gaseous ZrF₄ from the vacuum, eV": {"r²SCAN": -9.75, "LAK": -9.64, "PBEsol": -9.65}, "its_gain_of_electrons_with_the_hole_in_r²SCAN": 0.18}, {"atom": "Zr98", "place": "2.3 Å into the amorphous ZrO₂ from the electrode's outer plane at interface 2", "bonds_angstrom": {"O88": 1.925, "O127": 1.997, "O187": 2.084, "O174": 2.14, "Pt2": 2.78, "Pt14": 2.929}, "bader_charge": 2.51, "Zr 3d shift, eV": {"r²SCAN": -0.7, "LAK": -0.75, "PBEsol": -0.62}, "parts_of_PBEsol's_shift_eV": {"initial_state": -0.27, "final_state": -0.35}, "Zr 3d binding energy from the Fermi level, less that of gaseous ZrF₄ from the vacuum, eV": {"r²SCAN": -10.44, "LAK": -10.33, "PBEsol": -10.3}, "its_gain_of_electrons_with_the_hole_in_r²SCAN": 0.14}], "agreement_of_the_functionals_on_those_shifts": {"margin": 0.1, "all methods": {"on_each_atom's_sign": {"agree": 5, "disagree": 0, "too_close_to_tell": 3}, "on_each_pair's_order": {"agree": 22, "disagree": 0, "too_close_to_tell": 6}}, "LAK against r²SCAN": {"on_each_atom's_sign": {"agree": 6, "disagree": 0, "too_close_to_tell": 2}, "on_each_pair's_order": {"agree": 24, "disagree": 0, "too_close_to_tell": 4}, "mean_difference": -0.025, "mean_absolute_difference_as_percent_of_the_mean_size": 9.3, "mean_absolute_difference_in_changes_between_atoms_as_percent_of_their_mean_size": 8.2}, "PBEsol against r²SCAN": {"on_each_atom's_sign": {"agree": 5, "disagree": 0, "too_close_to_tell": 3}, "on_each_pair's_order": {"agree": 23, "disagree": 0, "too_close_to_tell": 5}, "mean_difference": 0.0287, "mean_absolute_difference_as_percent_of_the_mean_size": 11.6, "mean_absolute_difference_in_changes_between_atoms_as_percent_of_their_mean_size": 9.3}}, "PBEsol's initial-state shifts of all the Zr atoms, with no hole": [{"layer": "amorphous ZrO₂", "bonded_to": "five O", "atoms": 1, "mean_eV": -1.17}, {"layer": "amorphous ZrO₂", "bonded_to": "six O", "atoms": 13, "mean_eV": -0.14, "range_eV": [-0.6, 0.09]}, {"layer": "amorphous ZrO₂", "bonded_to": "seven O", "atoms": 17, "mean_eV": -0.13, "range_eV": [-0.52, 0.52]}, {"layer": "amorphous ZrO₂", "bonded_to": "eight O", "atoms": 3, "mean_eV": -0.27, "range_eV": [-0.5, 0.16]}, {"layer": "amorphous ZrO₂", "bonded_to": "six O and one Pt", "atoms": 4, "mean_eV": 0.07, "range_eV": [-0.23, 0.52]}, {"layer": "amorphous ZrO₂", "bonded_to": "five O and one Pt", "atoms": 4, "mean_eV": 0.09, "range_eV": [-0.15, 0.32]}, {"layer": "amorphous ZrO₂", "bonded_to": "five O and two Pt", "atoms": 2, "mean_eV": 0.03, "range_eV": [-0.11, 0.17]}, {"layer": "amorphous ZrO₂", "bonded_to": "four O and two Pt", "atoms": 1, "mean_eV": -0.27}], "median minutes for one hole on 32 CPUs, with each functional starting from the last one's orbitals": {"PBEsol": 11.8, "r²SCAN": 17.4, "LAK": 13.1}, "run_times": ["single points of the ground state in VASP, in PBEsol, then r²SCAN, then LAK (210 atoms): 2,753 s on 32 vCPUs (AMD EPYC).", "single points with a core hole in VASP, in PBEsol, then r²SCAN, then LAK, 8 runs (210 atoms): 2,001 to 3,291 s each on 32 vCPUs (AMD EPYC, Intel Xeon)."]}